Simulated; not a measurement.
{"title": "The residual resistivity of Ru (hcp) with Pd on sites of Ru, 3.1 for each 100 of all its sites", "composition, at.%": {"Ru": 96.9, "Pd": 3.1}, "the perfect crystal": "Ru (hcp), P6_3/mmc (194)", "series": ["The residual resistivity of Ru (hcp) with Pd on sites of Ru", "The residual resistivity of Ru (hcp) with defects, about 3 for each 100 of all the crystal's sites", "The residual resistivity of metals with Pd on sites of the host, about 3 for each 100 of all the crystal's sites"], "method": "The Kubo–Greenwood formula, summed by our own script on the levels and velocities of plane-wave PAW DFT in VASP 6.6.1, in r²SCAN, PBEsol and LDA, all on structures that PBEsol relaxed at 400 eV on 2×2×2 k-points. Each method has one self-consistent run on each cell, on 8 other inequivalent k-points, at 400 eV, with a Gaussian smearing of 0.1 eV and the PBE PAW datasets Ru and Pd. These cells have no spin, since PBEsol, begun with parallel moments, had kept none over 0.15 μB by the end of its relaxation, though its iterations can lose weak ones. A periodic cell conducts perfectly by itself, so each one's conductivity, as a mean over directions, was summed with an added scattering rate η of 0.1 to 0.5 eV (a Lorentzian's half width), and fitted to 1/(ρ + aη) + cη. The result is the cells' mean ρ, and the extrapolation is our own. The atoms are at rest, so it leaves out phonons, as well as grain boundaries, surfaces, spin–orbit coupling and localisation beyond the cell.", "structures found by": "Three supercells of different shapes each had 192 Ru sites. In each, 6 random Ru atoms were replaced by Pd. Each cell was shaken and relaxed on the learned potential PET-MAD, and PBEsol then relaxed its atoms and its cell. The disorder is frozen in, and wasn't annealed. We didn't calculate whether the crystal would hold so much, or would hold it in this form, so a real film may instead have other defects, clusters or a second phase.", "our tests": "We compared about 680 of our results with about 3 defects for each 100 sites, in PBEsol, with the dilute limit by another method and program, which they needn't match exactly. In hosts with ample carriers, about 530 defects with no spin gave a median of 0.99 times that limit, with four fifths between 0.78 and 1.22 times, and all between 0.3 and 2.5. Another 70 weak scatterers, whose limit is under 5 µΩ·cm, gave 0.8 to 2.3 times, and 34 that were run with spin 0.2 to 1.9. In semimetals and other hosts with few carriers, 46 gave 0.1 to 3.3 times. That leaves out the cases that we call unresolved and ten whose guests lay in another place, and no larger amount was compared. The functionals share these errors, so their spread is no bound on them.", "lab check": "This method narrowly passed its lab check on crystals. r²SCAN (or PBEsol, for three with moments) was off by a factor of 1.32 on average, where our limit for passing is 1.35, against the measured residual resistivities of 21 crystals with 2 to 26% of vacancies or solutes. It gave 0.6 to 1.3 times the measured value, but 3.5 times for one nitride whose perfect crystal is unstable. It put in the right order all ten pairs that differ only in amount, and whose measured values differ by over 20%. None had interstitials or exchanged atoms, and none was of NiAl, TiN, Ru, Mo, Rh or Ir.", "results": {"r²SCAN": {"the residual resistivity, in µΩ·cm": 6.0, "the same from each cell alone, µΩ·cm": [5.1, 7.0, 5.8], "the same from η of 0.2 to 0.6 eV, µΩ·cm": 6.5, "the same for the perfect crystal, which should give zero, µΩ·cm": 0.3, "states at the Fermi level, per eV and atom": 0.85, "the perfect crystal's states there": 0.83}, "PBEsol": {"the residual resistivity, in µΩ·cm": 5.8, "the same from each cell alone, µΩ·cm": [4.7, 6.8, 5.8], "the same from η of 0.2 to 0.6 eV, µΩ·cm": 6.3, "the same for the perfect crystal, which should give zero, µΩ·cm": 0.3, "states at the Fermi level, per eV and atom": 0.88, "the perfect crystal's states there": 0.85}, "LDA": {"the residual resistivity, in µΩ·cm": 5.8, "the same from each cell alone, µΩ·cm": [4.8, 6.8, 5.7], "the same from η of 0.2 to 0.6 eV, µΩ·cm": 6.3, "the same for the perfect crystal, which should give zero, µΩ·cm": 0.3, "states at the Fermi level, per eV and atom": 0.88, "the perfect crystal's states there": 0.86}}, "the methods' range, as % of their mean": 3, "the resistivity over the number of defects for each 100 of all the sites, µΩ·cm": {"r²SCAN": 1.9, "PBEsol": 1.9, "LDA": 1.9}, "each element's rough share of the states at the Fermi level within the atoms' spheres, in r²SCAN, %": {"Ru": 98, "Pd": 2}, "the relaxed cells, in PBEsol": {"density, g/cm³": 12.7, "the perfect crystal's density, g/cm³": 12.7, "swelling over the perfect crystal with as many sites, % by volume (unsure by 0.5 points or more)": 0.2, "the largest principal strain of any cell against the perfect crystal, at equal volumes, % (unsure by up to 2 points)": 0.1, "rms move of the atoms from their sites, Å": 0.02, "shortest and typical distance from an atom of the first element to the nearest of the second, Å": {"Pd–Pd": [2.66, 3.71], "Pd–Ru": [2.64, 2.65], "Ru–Ru": [2.57, 2.61]}}, "the first cell": {"vectors, Å": [[5.377, -9.313, -8.48], [10.753, 0.001, 8.478], [-5.378, -9.311, 8.478]], "atoms, Å": [["Ru", 1.35, -14.74, 1.06], ["Ru", 2.69, -15.52, 3.17], ["Ru", 0.0, -12.42, 1.05], ["Ru", 1.34, -13.19, 3.18], ["Ru", 0.01, -12.41, 5.28], ["Ru", 1.33, -13.19, 7.41], ["Ru", -1.34, -10.09, 5.29], ["Ru", 0.0, -10.86, 7.42], ["Ru", -2.69, -7.76, 5.3], ["Ru", -1.35, -8.54, 7.42], ["Ru", 2.68, -17.07, 1.05], ["Ru", 4.02, -17.83, 3.18], ["Ru", 4.02, -14.75, 5.29], ["Ru", 5.37, -15.52, 7.41], ["Ru", 2.68, -12.41, 1.06], ["Ru", 4.03, -13.19, 3.18], ["Ru", 2.69, -12.42, 5.3], ["Ru", 4.03, -13.2, 7.41], ["Ru", 1.36, -10.11, 1.06], ["Ru", 2.69, -10.86, 3.18], ["Ru", 1.35, -10.09, 5.3], ["Ru", 2.69, -10.86, 7.41], ["Ru", 1.35, -10.08, 9.51], ["Ru", 2.71, -10.84, 11.63], ["Ru", 1.35, -8.55, 3.21], ["Ru", 0.0, -7.76, 5.3], ["Ru", 1.35, -8.53, 7.42], ["Ru", 0.0, -7.76, 9.54], ["Ru", 1.36, -8.52, 11.65], ["Ru", -1.34, -5.42, 5.3], ["Ru", 0.0, -6.21, 7.43], ["Ru", 4.03, -14.75, 1.06], ["Ru", 5.38, -15.52, 3.18], ["Ru", 2.69, -12.42, -3.18], ["Ru", 4.03, -13.19, -1.05], ["Ru", 6.72, -14.74, 5.3], ["Ru", 8.06, -15.51, 7.41], ["Ru", 5.37, -12.42, 1.07], ["Ru", 6.72, -13.19, 3.18], ["Ru", 5.38, -12.41, 5.3], ["Ru", 6.72, -13.19, 7.42], ["Ru", 5.37, -12.41, 9.53], ["Ru", 6.72, -13.19, 11.65], ["Ru", 4.02, -10.09, -3.17], ["Ru", 5.36, -10.89, -1.03], ["Ru", 4.03, -10.09, 1.06], ["Ru", 5.38, -10.87, 3.18], ["Ru", 4.03, -10.09, 5.3], ["Ru", 5.38, -10.86, 7.42], ["Ru", 4.03, -10.08, 9.53], ["Ru", 5.36, -10.86, 11.65], ["Ru", 2.69, -7.76, -3.19], ["Ru", 4.01, -8.53, -1.07], ["Ru", 2.71, -7.77, 1.07], ["Ru", 4.03, -8.54, 3.19], ["Ru", 2.69, -7.76, 5.3], ["Ru", 4.04, -8.53, 7.42], ["Ru", 2.69, -7.76, 9.54], ["Ru", 4.03, -8.53, 11.65], ["Ru", 8.07, -17.07, 5.3], ["Ru", 9.42, -17.85, 7.42], ["Ru", 1.35, -5.42, 1.09], ["Ru", 2.69, -6.2, 3.18], ["Ru", 1.34, -5.43, 5.31], ["Ru", 2.69, -6.21, 7.42], ["Ru", 6.72, -14.74, 1.06], ["Ru", 8.06, -15.53, 3.18], ["Ru", -0.01, -3.1, 1.08], ["Ru", 1.34, -3.87, 3.19], ["Ru", 5.36, -12.43, -3.18], ["Ru", 6.72, -13.19, -1.07], ["Ru", 9.41, -14.74, 9.53], ["Ru", -0.01, -15.51, 3.17], ["Ru", 8.07, -12.42, 5.3], ["Ru", 9.41, -13.19, 7.41], ["Ru", 8.07, -12.4, 9.53], ["Ru", -1.34, -13.19, 3.18], ["Ru", 6.72, -10.1, 1.08], ["Ru", 8.06, -10.87, 3.19], ["Ru", 6.72, -10.09, 5.3], ["Ru", 8.06, -10.87, 7.41], ["Ru", 6.72, -10.09, 9.54], ["Ru", 8.07, -10.86, 11.65], ["Ru", 6.72, -10.09, 13.78], ["Ru", -2.68, -10.84, 7.42], ["Ru", 5.36, -7.73, -3.21], ["Ru", 5.35, -7.76, 1.09], ["Ru", 6.72, -8.53, 3.17], ["Ru", 5.38, -7.75, 5.3], ["Ru", 6.72, -8.54, 7.41], ["Ru", 5.39, -7.76, 9.54], ["Ru", 6.72, -8.54, 11.66], ["Ru", 5.37, -7.76, 13.77], ["Ru", -4.04, -8.53, 7.42], ["Ru", 4.03, -5.44, -3.18], ["Ru", 5.36, -6.19, -1.06], ["Ru", 4.03, -5.43, 1.05], ["Ru", 5.37, -6.21, 3.18], ["Ru", 4.03, -5.42, 5.3], ["Ru", 5.37, -6.21, 7.42], ["Ru", 4.03, -5.43, 9.54], ["Ru", 5.38, -6.21, 11.66], ["Ru", 9.41, -14.74, 5.3], ["Ru", 10.75, -15.52, 7.41], ["Ru", -2.7, -12.41, 5.27], ["Ru", 4.06, -3.89, -1.07], ["Ru", 2.69, -3.11, 1.09], ["Ru", 4.03, -3.9, 3.18], ["Ru", 2.72, -3.12, 5.3], ["Ru", 4.02, -3.88, 7.43], ["Ru", 8.07, -12.42, 1.07], ["Ru", 9.41, -13.19, 3.18], ["Ru", 1.34, -0.78, 1.05], ["Ru", 2.68, -1.55, 3.14], ["Ru", 8.08, -10.89, -1.03], ["Ru", 0.0, -17.07, 1.06], ["Ru", 6.72, -8.53, -5.33], ["Ru", 10.75, -12.41, 5.3], ["Ru", 1.34, -13.19, -1.06], ["Ru", 9.41, -10.09, 1.06], ["Ru", 10.75, -10.86, 3.18], ["Ru", 9.4, -10.09, 5.3], ["Ru", 10.75, -10.86, 7.42], ["Ru", 9.39, -10.1, 9.53], ["Ru", 0.0, -10.86, 3.18], ["Ru", 8.08, -7.73, -3.21], ["Ru", 9.42, -8.53, -1.06], ["Ru", 8.08, -7.75, 1.09], ["Ru", 9.41, -8.54, 3.18], ["Ru", 8.06, -7.76, 5.29], ["Ru", 9.4, -8.53, 7.39], ["Ru", 8.05, -7.76, 9.54], ["Ru", -1.36, -8.54, 3.21], ["Ru", 1.34, -14.75, 5.29], ["Ru", 8.08, -6.19, -1.06], ["Ru", 6.72, -5.44, 1.05], ["Ru", 8.06, -6.19, 3.19], ["Ru", 6.71, -5.45, 5.3], ["Ru", 8.06, -6.21, 7.42], ["Ru", 6.72, -5.43, 9.54], ["Ru", 8.07, -6.21, 11.65], ["Ru", 12.1, -14.74, 5.3], ["Ru", 2.69, -15.52, -1.07], ["Ru", 5.38, -3.11, 1.03], ["Ru", 6.72, -3.91, 3.15], ["Ru", 5.35, -3.12, 5.33], ["Ru", 6.72, -3.89, 7.45], ["Ru", 10.75, -12.42, 1.06], ["Ru", 12.1, -13.19, 3.18], ["Ru", -1.35, -10.08, 9.52], ["Ru", 9.42, -10.09, -3.14], ["Ru", 10.76, -10.87, -1.06], ["Ru", 12.11, -10.09, 5.3], ["Ru", 2.69, -10.87, -1.06], ["Ru", 10.75, -7.76, 1.06], ["Ru", 12.1, -8.54, 3.18], ["Ru", 10.75, -7.75, 5.29], ["Ru", 1.36, -8.54, -1.09], ["Ru", 9.41, -5.43, 1.06], ["Ru", 10.76, -6.21, 3.17], ["Ru", 9.42, -5.44, 5.3], ["Ru", 10.75, -6.22, 7.39], ["Ru", 9.41, -5.41, 9.54], ["Ru", 0.0, -6.2, 3.21], ["Ru", 2.68, -12.42, 9.54], ["Ru", 9.42, -3.88, 3.15], ["Ru", 9.39, -3.88, 7.44], ["Ru", 8.07, -3.11, 9.54], ["Ru", -1.35, -3.88, 3.18], ["Ru", 6.71, -0.75, 5.33], ["Ru", 8.06, -1.54, 7.45], ["Ru", 12.09, -10.08, 1.06], ["Ru", 13.43, -10.86, 3.18], ["Ru", 5.39, -17.08, 5.29], ["Ru", 12.09, -8.53, -1.06], ["Ru", 13.45, -7.76, 1.05], ["Ru", 4.03, -8.54, -5.3], ["Ru", 6.72, -14.74, 9.53], ["Ru", 13.44, -6.21, 3.17], ["Ru", 12.1, -5.44, 5.26], ["Ru", 2.69, -6.23, -1.06], ["Ru", 10.76, -3.1, 5.27], ["Ru", 4.04, -10.06, 13.77], ["Ru", 10.74, -1.53, 7.41], ["Ru", 14.78, -10.09, 1.06], ["Ru", 5.38, -10.87, -5.33], ["Pd", 0.0, -7.77, 1.06], ["Pd", 6.72, -8.52, -1.04], ["Pd", 6.72, -10.1, -3.19], ["Pd", 5.38, -1.55, 3.18], ["Pd", 8.06, -3.1, 5.29], ["Pd", 1.35, -3.88, -1.06]]}, "run_times": ["relaxations with the learned potential PET-MAD, and not DFT, 4 runs (192 atoms): 36 to 46 s each on 4 vCPUs (AMD EPYC).", "PBEsol test for moments, in VASP, 3 runs (192 atoms): 1,498 to 2,424 s each on 32 vCPUs (AMD EPYC, Intel Xeon).", "PBEsol relaxation, in VASP, 4 runs (192 atoms): 1,052 to 2,129 s each on 32 vCPUs (AMD EPYC, Intel Xeon).", "r²SCAN single point with optical matrix elements, in VASP, 6 runs (192 atoms): 1,785 to 4,123 s each on 32 vCPUs (AMD EPYC, Intel Xeon).", "PBEsol single point with optical matrix elements, in VASP, 6 runs (192 atoms): 1,512 to 3,088 s each on 32 vCPUs (AMD EPYC, Intel Xeon).", "LDA single point with optical matrix elements, in VASP, 6 runs (192 atoms): 1,717 to 3,692 s each on 32 vCPUs (AMD EPYC, Intel Xeon)."]}